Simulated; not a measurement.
{"formula": "Co3Ga2Ge2", "space_group": "Immm", "property": "magnetic moments under pressure", "method": {"name": "r²SCAN, from cells of slightly less and more volume with the shape and atoms relaxed, at 0 K", "program": "dft", "known_error": "In our tests of r²SCAN on three strongly magnetic metals, the net moment's fall with pressure was within 12% of the measured one in two of them, but three times too small in YFe₂, and in 29 crystals whose d ln m/d ln V was 1 or more, another meta-GGA found no magnetic order in half, and typically differed by a factor of two in the rest."}, "notes": ["The remaining notes are on the crystal's structure and ground state.", "r²SCAN puts the magnetic metals Cr, Fe and Co too low in energy beside many of their compounds, so one that has been made can seem unstable, most of all where that element is among its competing phases.", "r²SCAN can give a metal moments that are too large, or that the real one lacks, and can choose the wrong order."], "values": {"log_moment_slope_with_log_volume": 2.03, "hydrostatic_bulk_modulus_GPa": 152}, "structure": {"cell": {"a": 3.947, "b": 4.059, "c": 11.35}, "sites": [["Co", "2a", 0, 0, 0], ["Co", "4i", 0, 0, 0.2396], ["Ga", "4j", 0.5, 0, 0.3833], ["Ge", "4j", 0.5, 0, 0.1244]], "relaxed_in": "r²SCAN", "starting_structure": "a calculated one from the Alexandria database"}, "ground_state": {"method": "r²SCAN", "program": "dft", "energy_above_hull_meV_per_atom": 57, "magnetic_order": "ferromagnetic"}, "notes_on_the_results": {"notes": ["With 2% less and more volume (steps of 0.02 in ln V), and the shape and atoms relaxed, in the same magnetic order, the pressure changes by +3.19 and −2.87 GPa, which is a bulk modulus of 152 GPa. Each 1% of volume changes a by 0.33%, b by 0.39% and c by 0.28%.", "The integral of the spin density's size, which is 0.30 μB per atom, changes by −4.02% when squeezed and by +4.08% when stretched, so d ln m/d ln V is 2.03. The net moment changes by −0.054 and +0.055 μB per formula unit."]}, "run_times": {"this_property": ["r²SCAN relaxation in a fixed cell, 6 runs (7 atoms, 972 k-points, spin-polarised): from 15 s (3 steps) to 27 s (4 steps) on 16 vCPUs (AMD EPYC), summing to 2.0 min."]}}